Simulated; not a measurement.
{"material": "amorphous Si₅₀Sr₃₀Ti₂₀ oxide", "family": "silicate glasses and oxynitrides", "design": {"base": "Si", "second": "Sr", "second_percent": 30, "third": "Ti", "third_percent": 20, "fourth": null, "fourth_percent": 0, "nitrogen": 0}, "nominal_atomic_percent": {"O": 62.96, "Si": 18.52, "Sr": 11.11, "Ti": 7.41}, "method": "One cell of this glass, which learned potentials quenched from the melt and DFT then relaxed. One cell's values scatter about the glass's. Springs kept the hot anions from pairing. So fast a quench leaves more disorder than a real glass has, and the composition may really crystallise or unmix. VASP then calculated the cells in r²SCAN+rVV10 at one k-point, without spin. A cell counts as relaxed if no force is over 0.15 eV/Å. A learned potential proposes how the ions follow a strain or a field, and directions in which it slides are pinned. That can leave one cell's modulus a fifth too high. The moduli are Voigt's averages, an upper bound. Neighbours are counted within 1.32 times the cation's usual distance to its three nearest anions, and their means are over the cations. The mean bond length averages each kind of bond's median. The formation energy is from the elements' crystals and molecules, whose runs had their own cutoff and k-meshes, with no correction. The electrons' responses are plain r²SCAN's. The spectrum is of independent electrons on a finer mesh, with the empty bands raised by HSE06's shift. Tauc's line is fitted where α is 30,000 to 200,000 per cm, and no gap is given where it ends well below the cells' lowest transitions. The index is at 633 nm, from ε∞ in a finite field, with that spectrum's dispersion.", "check_against_measurements": {"summary": "Against measurements on dense films and bulk glasses of oxides and oxynitrides, this method's mean error, and its root-mean-square error in a change, were: density 1% low and 5% (45 cases); Young's modulus 18% low and 21% (29 cases); index 1% high and 3% (34 cases); dielectric constant κ 3% low and 37% (76 cases); Tauc gap 13% low and 23% (31 cases, and 1 with no value). Over amorphous materials of all sorts, they were 1% high and 2% for 50 bond lengths, and 1% high and 13% for 53 coordination numbers. No formation energy or thermal conductivity was compared.", "properties": {"density": {"bar": "met", "least_change_taken_as_resolved": "12%"}, "Young's modulus": {"bar": "missed, with an error in a change of 21% (23% among films), against a bar of 11% and 64% for predicting no change", "least_change_taken_as_resolved": "26%"}, "refractive index": {"bar": "missed, with an error in a change of 4.1% among films, against a bar of 3.5% and 19% for predicting no change", "least_change_taken_as_resolved": "7%"}, "dielectric constant κ": {"bar": "missed, with an error in a change of 37% (45% among films), against a bar of 15% and 90% for predicting no change", "least_change_taken_as_resolved": "45%"}, "Tauc gap": {"bar": "missed, with an error in a change of 23%, against a bar of 9% and 39% for predicting no change", "least_change_taken_as_resolved": "26%"}, "mean bond length": {"bar": "missed, with an error in a change of 2.7% among films, against a bar of 2% and 22% for predicting no change", "least_change_taken_as_resolved": "4%"}, "mean coordination number": {"bar": "missed, with an error in a change of 13% (15% among films), against a bar of 10% and 69% for predicting no change", "least_change_taken_as_resolved": "17%"}}}, "atoms_in_the_cell": {"O": 65, "Si": 19, "Sr": 11, "Ti": 8}, "density_g_per_cm3": 3.26, "youngs_modulus_gpa": 67.584, "mean_coordination": 5.0, "mean_bond_length_angstrom": 2.066, "formation_energy_ev_per_atom": -3.155, "static_dielectric_constant": 8.333, "refractive_index": 1.698, "tauc_gap_ev": 4.729, "bulk_modulus_gpa": 50.975, "shear_modulus_gpa": 26.42, "electronic_dielectric_constant": 2.813, "hse06_gap_between_levels_at_gamma_ev": 4.347, "failures": [], "structure_from_the_learned_potential": {"cubic_cell_side_angstrom": 11.441, "positions_angstrom": {"O": [[11.184, 2.491, 9.444], [4.665, 4.524, 3.099], [2.44, 1.851, 10.028], [3.431, 9.038, 4.245], [10.888, 4.983, 8.56], [2.81, 10.509, 6.5], [1.821, 4.318, 9.122], [7.075, 8.43, 4.676], [6.623, 9.916, 11.129], [2.761, 10.349, 2.113], [6.481, 3.528, 8.211], [7.335, 0.187, 1.608], [2.949, 5.816, 7.416], [9.668, 10.734, 4.841], [11.039, 5.272, 10.906], [0.878, 9.945, 3.979], [4.284, 5.425, 9.632], [4.713, 1.338, 6.897], [9.293, 0.271, 9.323], [1.649, 7.787, 6.398], [10.743, 9.533, 8.792], [5.427, 9.638, 8.901], [4.81, 9.085, 6.457], [11.337, 7.831, 0.781], [9.064, 3.144, 7.997], [9.038, 9.794, 0.668], [2.985, 1.904, 5.02], [0.082, 0.296, 7.726], [5.46, 5.351, 5.607], [7.781, 2.247, 10.646], [7.675, 3.575, 5.834], [7.906, 5.604, 7.701], [6.784, 1.149, 8.088], [1.891, 6.081, 10.819], [3.974, 0.127, 0.047], [6.072, 6.709, 2.71], [0.034, 3.113, 6.831], [4.034, 5.964, 1.041], [10.533, 0.185, 2.42], [3.09, 8.118, 8.694], [5.642, 2.303, 4.625], [8.328, 6.393, 0.208], [1.727, 1.115, 1.042], [0.085, 0.121, 10.492], [1.803, 7.797, 2.795], [3.997, 3.329, 7.991], [7.478, 8.038, 9.235], [0.906, 5.201, 1.763], [9.71, 4.567, 1.678], [10.046, 4.146, 4.855], [4.972, 1.687, 9.684], [4.779, 11.258, 4.826], [6.958, 9.201, 2.272], [8.811, 1.894, 4.052], [8.573, 7.132, 2.85], [3.215, 11.168, 8.947], [5.377, 7.644, 10.66], [0.199, 2.08, 4.468], [2.744, 8.174, 0.305], [0.81, 6.901, 8.794], [6.438, 4.716, 1.091], [3.996, 1.376, 2.271], [11.41, 2.916, 0.663], [1.293, 4.456, 4.812], [7.638, 4.296, 3.515]], "Si": [[10.736, 3.448, 8.248], [7.779, 4.085, 7.378], [0.715, 5.47, 9.661], [2.153, 9.339, 3.233], [3.926, 9.986, 5.443], [10.824, 11.102, 9.02], [3.667, 0.786, 10.05], [4.452, 1.408, 5.275], [8.652, 3.443, 4.481], [3.099, 0.338, 1.448], [11.15, 4.514, 0.906], [7.51, 10.115, 1.019], [3.33, 4.674, 8.583], [6.295, 8.807, 9.996], [5.384, 2.217, 8.133], [0.088, 3.529, 5.234], [5.264, 5.502, 1.922], [7.152, 7.865, 3.2], [2.051, 7.17, 7.796]], "Sr": [[6.657, 7.481, 6.81], [2.156, 2.947, 2.947], [7.222, 11.104, 4.173], [9.805, 7.969, 10.296], [9.484, 0.92, 0.478], [0.174, 9.722, 6.363], [2.79, 6.328, 4.804], [6.735, 5.585, 10.017], [5.893, 1.985, 0.821], [10.394, 9.098, 2.603], [2.05, 1.544, 7.297]], "Ti": [[1.377, 7.027, 1.067], [8.216, 5.611, 1.712], [8.171, 1.656, 9.05], [5.928, 4.157, 4.486], [3.643, 6.937, 10.898], [0.847, 1.738, 10.891], [10.374, 0.719, 4.026], [3.846, 9.66, 8.07]]}}, "structure_relaxed_by_dft": {"cubic_cell_side_angstrom": 11.416, "positions_angstrom": {"O": [[11.129, 2.46, 9.435], [4.649, 4.561, 3.124], [2.461, 1.869, 10.038], [3.472, 8.971, 4.247], [10.828, 4.974, 8.565], [2.797, 10.478, 6.472], [1.796, 4.283, 9.103], [7.05, 8.452, 4.668], [6.583, 9.933, 11.115], [2.822, 10.284, 2.116], [6.443, 3.519, 8.196], [7.336, 0.228, 1.601], [2.955, 5.785, 7.422], [9.646, 10.73, 4.817], [11.006, 5.241, 10.903], [0.913, 9.85, 3.94], [4.268, 5.37, 9.649], [4.672, 1.295, 6.885], [9.274, 0.197, 9.302], [1.698, 7.782, 6.39], [10.764, 9.472, 8.742], [5.379, 9.685, 8.901], [4.805, 9.062, 6.476], [11.307, 7.791, 0.826], [9.037, 3.128, 7.96], [9.027, 9.806, 0.634], [2.947, 1.875, 5.002], [0.058, 0.291, 7.671], [5.439, 5.404, 5.623], [7.766, 2.208, 10.574], [7.638, 3.593, 5.825], [7.883, 5.597, 7.715], [6.797, 1.148, 7.993], [1.876, 6.047, 10.8], [3.972, 0.095, 0.035], [6.063, 6.729, 2.681], [0.038, 3.126, 6.823], [4.012, 5.986, 1.035], [10.516, 0.22, 2.413], [3.101, 8.072, 8.717], [5.604, 2.327, 4.647], [8.3, 6.406, 0.21], [1.725, 1.061, 1.043], [0.123, 0.093, 10.437], [1.903, 7.706, 2.776], [3.98, 3.295, 7.971], [7.463, 8.082, 9.211], [0.9, 5.149, 1.776], [9.658, 4.539, 1.687], [10.017, 4.184, 4.863], [4.978, 1.616, 9.633], [4.766, 11.226, 4.802], [6.976, 9.21, 2.264], [8.769, 1.933, 4.037], [8.563, 7.134, 2.85], [3.12, 11.137, 8.92], [5.352, 7.65, 10.613], [0.183, 2.113, 4.451], [2.699, 8.168, 0.276], [0.808, 6.869, 8.77], [6.408, 4.715, 1.087], [4.006, 1.368, 2.251], [11.382, 2.881, 0.684], [1.308, 4.475, 4.813], [7.596, 4.346, 3.528]], "Si": [[10.699, 3.435, 8.24], [7.748, 4.076, 7.38], [0.696, 5.443, 9.646], [2.205, 9.255, 3.214], [3.932, 9.948, 5.437], [10.816, 11.047, 8.978], [3.649, 0.756, 10.018], [4.422, 1.392, 5.263], [8.621, 3.483, 4.475], [3.115, 0.304, 1.447], [11.105, 4.478, 0.923], [7.501, 10.131, 1.007], [3.317, 4.633, 8.582], [6.266, 8.833, 9.971], [5.374, 2.187, 8.098], [0.089, 3.557, 5.229], [5.239, 5.513, 1.919], [7.142, 7.873, 3.194], [2.06, 7.143, 7.791]], "Sr": [[6.682, 7.498, 6.807], [2.152, 2.931, 2.933], [7.194, 11.105, 4.147], [9.797, 7.955, 10.284], [9.478, 0.935, 0.458], [0.186, 9.691, 6.31], [2.879, 6.296, 4.814], [6.705, 5.589, 9.999], [5.875, 1.99, 0.763], [10.363, 9.127, 2.599], [2.028, 1.547, 7.286]], "Ti": [[1.378, 6.976, 1.071], [8.178, 5.618, 1.717], [8.185, 1.601, 8.989], [5.901, 4.18, 4.52], [3.622, 6.945, 10.851], [0.861, 1.71, 10.88], [10.323, 0.764, 4.017], [3.808, 9.641, 8.063]]}}, "run_times": ["melt and quench on the learned potential PET-MAD-S 1.6 (with VASP's single points, to correct its pressure), 6 runs (97 to 103 atoms): 8,134 to 9,674 s each on 4 vCPUs (AMD EPYC).", "r²SCAN+rVV10 relaxation in VASP, 6 runs (97 to 103 atoms): 535 to 1,975 s each on 16 vCPUs (AMD EPYC, Intel Xeon).", "r²SCAN response to a field in VASP, 4 runs (97 to 103 atoms): 1,597 to 2,746 s each on 16 vCPUs (AMD EPYC, Intel Xeon).", "r²SCAN+rVV10 force constants in VASP, 4 runs (97 to 103 atoms): 489 to 1,043 s each on 16 vCPUs (AMD EPYC, Intel Xeon).", "r²SCAN+rVV10 elastic constants in VASP, 6 runs (97 to 103 atoms): 925 to 1,516 s each on 16 vCPUs (AMD EPYC, Intel Xeon).", "HSE06 levels in VASP, 4 runs (97 to 103 atoms): 224 to 294 s each on 16 vCPUs (AMD EPYC, Intel Xeon).", "r²SCAN optical spectrum in VASP, 4 runs (97 to 103 atoms): 588 to 832 s each on 16 vCPUs (AMD EPYC)."]}